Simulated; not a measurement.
{"formula": "Ba2AlNbO6", "space_group": "Fm-3m", "property": "phonon spectrum", "method": {"name": "harmonic phonons by finite displacements in r²SCAN", "program": "The DFT code for the forces and phonopy 4.13 for the interpolation, with our own scripts for the force constants and sums", "known_error": "In our tests of r²SCAN on insulators without moments, the highest optical frequency at Γ, without any longitudinal shift, was typically 1.3% from the measured one (91 crystals) and the entropy at 298 K 1.2% (62), with nine in ten within about 6 and 4%, but one soft polar mode was 30% too low."}, "notes": ["The force constants are from frozen waves at 6 distinct wavevectors, on a superlattice that is at least 15 Å across.", "The LO–TO splitting is from Born charges and ε∞ found by perturbation theory with r²SCAN.", "The sums over the modes are given whether or not the crystal survives to each temperature, and leave out anharmonicity and thermal expansion.", "An instability between the calculated wavevectors could be missed, as could a weak one to a uniform strain.", "The Debye temperature is that of a Debye spectrum with the same mean frequency, and can lie far from the usual one, which rests on the sound waves.", "The dispersion's lines are in the reciprocal axes of the conventional cell, and run from Γ up to the wave that doubles the primitive cell. A point with * is interpolated, which is least sure for the lowest branches, and can make a real mode imaginary. At ζ = 0 the longitudinal modes have their shift for that direction.", "The remaining notes are on the crystal's structure and ground state.", "In a wide-gap oxide of Ti, V, Nb, Ta, Mo or W, the gap in r²SCAN is typically 0 to 15% below the measured edge of absorption, by our tests."], "structure": {"cell": {"a": 7.976}, "sites": [["Ba", "8c", 0.25, 0.25, 0.25], ["Al", "4a", 0, 0, 0], ["Nb", "4b", 0.5, 0.5, 0.5], ["O", "24e", 0.2476, 0, 0]], "relaxed_in": "r²SCAN", "starting_structure": "a calculated one from the Alexandria database"}, "values": {"has_imaginary_modes": false, "highest_frequency_cm-1": 761, "optical_frequencies_at_gamma_cm-1": [139, 139, 139, 179, 179, 179, 207, 207, 207, 269, 269, 269, 322, 322, 322, 371, 371, 371, 441, 441, 449, 449, 449, 556, 556, 556, 761], "frequencies_at_zone_boundary_cm-1": {"L": [98, 98, 113, 117, 117, 131, 199, 199, 242, 250, 250, 273, 277, 316, 316, 328, 350, 350, 386, 386, 408, 408, 427, 427, 484, 534, 560, 560, 711, 735], "X": [106, 106, 115, 115, 115, 163, 188, 188, 202, 229, 282, 292, 292, 297, 297, 355, 355, 358, 375, 375, 422, 422, 427, 455, 494, 546, 546, 598, 666, 726]}, "dispersion_cm-1": {"(ζ, 0, 0)": {"ζ = 0": [0, 0, 0, 139, 139, 139, 179, 179, 187, 207, 207, 207, 269, 269, 322, 322, 322, 370, 371, 371, 441, 441, 449, 449, 449, 527, 556, 556, 675, 761], "ζ = 1/2": [81, 81, 119, 126, 126, 128, 185, 185, 218, 219, 250, 250, 281, 281, 313, 337, 337, 341, 377, 377, 423, 438, 438, 448, 472, 551, 551, 562, 674, 749], "ζ = 1": [106, 106, 115, 115, 115, 163, 188, 188, 202, 229, 282, 292, 292, 297, 297, 355, 355, 358, 375, 375, 422, 422, 427, 455, 494, 546, 546, 598, 666, 726]}, "(ζ, ζ, 0)": {"ζ = 0": [0, 0, 0, 139, 139, 139, 179, 179, 187, 207, 207, 207, 269, 269, 322, 322, 322, 370, 371, 371, 441, 441, 449, 449, 449, 527, 556, 556, 675, 761], "ζ = 1/2": [84, 98, 114, 119, 128, 137, 194, 202, 225, 251, 254, 260, 296, 300, 316, 325, 349, 363, 377, 385, 409, 414, 428, 453, 470, 546, 560, 560, 696, 736], "ζ = 1": [106, 106, 115, 115, 115, 163, 188, 188, 202, 229, 282, 292, 292, 297, 297, 355, 355, 358, 375, 375, 422, 422, 427, 455, 494, 546, 546, 598, 666, 726]}, "(ζ, ζ, ζ)": {"ζ = 0": [0, 0, 0, 139, 139, 139, 179, 179, 187, 207, 207, 207, 269, 269, 322, 322, 322, 370, 371, 371, 441, 441, 449, 449, 449, 527, 556, 556, 675, 761], "ζ = 1/4*": [61, 61, 117, 125, 132, 132, 193, 193, 193, 230, 230, 230, 292, 292, 310, 347, 347, 358, 362, 362, 431, 431, 442, 442, 465, 532, 554, 554, 686, 753], "ζ = 1/2": [98, 98, 113, 117, 117, 131, 199, 199, 242, 250, 250, 273, 277, 316, 316, 328, 350, 350, 386, 386, 408, 408, 427, 427, 484, 534, 560, 560, 711, 735]}}, "density_of_states": {"bin_width_cm-1": 40, "percent_of_modes": [0, 1, 12, 7, 4, 9, 7, 11, 8, 8, 10, 6, 1, 7, 3, 0, 1, 3, 3, 0]}, "mean_frequency_cm-1": 335, "mean_frequency_by_element_cm-1": {"Ba": 128, "Al": 341, "Nb": 259, "O": 415}, "debye_temperature_of_the_mean_frequency_K": 642, "widest_gap_cm-1": 68, "branch_groups": [{"branches": 6, "range_cm-1": [0, 163], "kinetic_energy_percent": {"Ba": 89}}, {"branches": 19, "range_cm-1": [179, 494], "kinetic_energy_percent": {"O": 71, "Al": 13, "Nb": 13}}, {"branches": 3, "range_cm-1": [527, 598], "kinetic_energy_percent": {"O": 83, "Al": 12}}, {"branches": 2, "range_cm-1": [666, 761], "kinetic_energy_percent": {"O": 95}}], "zero_point_energy_meV_per_atom": 62.2, "vibrational_free_energy_meV_per_atom": {"50 K": 62, "100 K": 61, "200 K": 52, "298 K": 35, "600 K": -53, "1000 K": -225}, "vibrational_entropy_J_per_K_mol_atoms": {"50 K": 1.0, "100 K": 4.5, "200 K": 12.6, "298 K": 19.8, "600 K": 35.0, "1000 K": 47.3}, "isochoric_heat_capacity_J_per_K_mol_atoms": {"50 K": 2.6, "100 K": 7.8, "200 K": 15.8, "298 K": 19.7, "600 K": 23.4, "1000 K": 24.4}, "isochoric_specific_heat_at_298_K_J_per_g_K": 0.402, "mean_on_site_force_constant_N_per_m": {"Ba": 154, "Al": 204, "Nb": 455, "O": 182}, "rms_displacement_along_one_axis_at_298_K_Å": {"Ba": 0.066, "Al": 0.065, "Nb": 0.052, "O": 0.071}, "rms_displacement_along_one_axis_at_0_K_Å": {"Ba": 0.032, "Al": 0.046, "Nb": 0.03, "O": 0.054}}, "ground_state": {"method": "r²SCAN", "program": "dft", "energy_above_hull_meV_per_atom": 10, "magnetic_order": "none"}, "notes_on_the_results": {"notes": ["The optical frequencies at Γ are without the shift of the longitudinal modes, which takes none above the highest.", "The zone's boundary is listed only where a wave doubles the cell. The softest mode there has 78% of its kinetic energy on Ba and 16% on Nb, and moves the atoms mostly across the wavevector. Ba moves furthest."]}, "run_times": {"this_property": ["r²SCAN single point, 5 runs (10 atoms, 128 k-points): 7 to 18 s each on 4 vCPUs (AMD EPYC), summing to 75 s.", "r²SCAN single point, 20 runs: from 8 s (20 atoms, 64 k-points) to 26 s (40 atoms, 32 k-points) on 16 vCPUs (AMD EPYC), summing to 5.1 min.", "r²SCAN DFPT permittivity and Born charges with their ground state (10 atoms, 4×4×4 k-mesh, further k-points of its own for the field's response): 14 s on 4 vCPUs (AMD EPYC).", "phonopy, phonon spectrum and thermal properties from given force constants (10 atoms): 2 s on 4 vCPUs (AMD EPYC).", "phonopy, phonon density of states from given force constants (10 atoms): 3 s on 4 vCPUs (AMD EPYC).", "phonopy, phonon dispersion from given force constants (10 atoms): 1 s on 4 vCPUs (AMD EPYC).", "Together these used 88 vCPU-minutes."]}}